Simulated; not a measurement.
{"formula": "Sr2Nb2O7", "space_group": "Cmcm", "property": "large polarons", "method": {"name": "r²SCAN, by Fröhlich's model and Feynman's solution of it, from the band masses, the Born charges and the vibrations at Γ", "program": "dft", "known_error": "In our tests on six simple semiconductors and halides, the electrons' coupling lay within 20% of the value that follows from measurements in five (listed by Devreese, arXiv:cond-mat/0004497) and was half of it in CuCl (whose measured phonon we took from memory), and holes, edges of d or f bands and compounds of Pb, Bi or Po weren't tested."}, "notes": ["Masses are in electron masses, at the polar phonons' energy from each band edge, and α is the Fröhlich coupling. The model leaves out short-range forces, which can trap a carrier whatever its α.", "Here k is in the reciprocal vectors of the cell that is given.", "The remaining notes are on the crystal's structure and ground state.", "The gap in r²SCAN is typically 20 to 30% too narrow, by our tests."], "caution": "Some of these results are doubtful; see the notes after them.", "structure": {"cell": {"a": 3.968, "b": 27.192, "c": 5.706}, "sites": [["Sr", "4c", 0, 0.2881, 0.25], ["Sr", "4c", 0, 0.5528, 0.25], ["Nb", "4c", 0, 0.1608, 0.25], ["Nb", "4c", 0, 0.9444, 0.25], ["O", "4a", 0, 0, 0], ["O", "4c", 0, 0.4528, 0.25], ["O", "4c", 0, 0.6504, 0.25], ["O", "8f", 0, 0.0997, 0.0071], ["O", "8f", 0, 0.2072, 0.0117]], "relaxed_in": "r²SCAN", "starting_structure": "a guess, made by putting other elements into another crystal's structure, and relaxing or resizing it with learned potentials"}, "values": {"electron_frohlich_coupling": null, "electron_polaron_binding_meV": null, "electron_polaron_mass_m_e": null, "hole_frohlich_coupling": null, "hole_polaron_binding_meV": null, "hole_polaron_mass_m_e": null, "mean_longitudinal_polar_phonon_meV": null}, "ground_state": {"method": "r²SCAN", "program": "dft", "energy_above_hull_meV_per_atom": 6, "magnetic_order": "none"}, "notes_on_the_results": {"notes": ["A vibration at Γ is imaginary, at 61i cm⁻¹, so the crystal would distort. That vibration's kinetic energy is 77% O and 18% Sr.", "ε∞ is 4.51. What follows is for the undistorted crystal, and leaves out any vibration that stays imaginary with the long wave's own field. By the others, 1/ε∞ − 1/ε₀, as a mean over directions, is 0.220. The longitudinal polar modes that screen most lie between 25 and 103 meV. One mean stands for them only roughly. Of all this, only ε∞ counts as a value.", "Electrons, at Γ: the conductivity mass is 0.74, and α uses ⟨√m⟩² = 0.83. Summed over the polar modes, α is 3.10, and with a mean phonon of 63 meV the length √(ħ/2mω) is 8.5 Å. The polaron is bound by 205 meV, and its mass is 1.6. By direction and band, the masses run from about 0.41 to 1.5 or more, so one mass stands for them only roughly. None of these numbers for the electrons counts as a value, since the crystal would distort.", "Holes, at a point near k = (0.35, 0, 0): the conductivity mass is 3.4, and α uses ⟨√m⟩² = 6.3. Summed over the polar modes, α is 8.34, and with a mean phonon of 65 meV the length √(ħ/2mω) is 3.1 Å. The polaron is bound by 668 meV, and its mass is 2200. With the band's anisotropy, the coupling is taken to add to the polaron's mass as α = 14.34 would in a round band. By direction and band, the masses run from about 1.3 to 34 or more, so one mass stands for them only roughly. The polaron's binding and mass are unsure, since so strongly coupled a carrier may well trap itself and hop, which a large polaron's model doesn't describe. None of these numbers for the holes counts as a value, since the crystal would distort.", "The remaining notes are on the crystal's structure and ground state.", "The crystal lies 6 meV per atom above another structure of this formula, in space group Pna2_1."]}, "run_times": {"this_property": ["r²SCAN DFPT Γ-point phonons, permittivity and Born charges with their ground state (22 atoms, 60 k-points, further k-points of its own for the field's response): 72 s on 16 vCPUs (AMD EPYC).", "r²SCAN single point with band energies, 2 runs (22 atoms, 40 k-points): 13 s (bands at 56 k-points) and 17 s (bands at 99 k-points) on 16 vCPUs (AMD EPYC).", "r²SCAN single point with band energies, 3 runs (22 atoms, 40 k-points): from 14 s (bands at 1 k-point) to 16 s (bands at 6 k-points) on 4 vCPUs (AMD EPYC), summing to 45 s.", "Together these used 30 vCPU-minutes."]}}